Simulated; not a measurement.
{"formula": "CaSiF6·2H2O", "space_group": "P2_1/c", "property": "refractive index and optical absorption", "method": {"name": "r²SCAN by independent particles, moved to HSE06's gap, without excitons, local fields, phonons or spin–orbit coupling", "program": "dft", "known_error": "In our tests on 54 crystals with direct gaps over 1.2 eV, it missed the refractive index measured below the gap by 3% on average, while Abbe numbers were about a quarter too high, and absorption near the edge was often only half the measured."}, "notes": ["The onsets share the error of HSE06's gap. In our tests on 19 crystals other than halides to which it gave over 6 eV, HSE06 missed the measured gap, mostly an edge of absorption, by 0.65 eV on average, and was usually too narrow.", "The remaining notes are on the crystal's structure and ground state.", "The gap in r²SCAN is typically 20 to 30% too narrow, by our tests."], "values": {"refractive_index_at_long_wavelengths": 1.42, "electronic_permittivity": 2.02, "refractive_index_at_589_nm": 1.43, "refractive_index_at_589_nm_by_polarisation": {"at 10° from a": 1.42, "along b": 1.42, "at 11° from c": 1.43}, "birefringence_at_long_wavelengths": 0.011, "birefringence_at_589_nm": 0.011, "abbe_number": 120, "onset_of_direct_absorption_at_1_per_μm_eV": 9.08, "onset_above_band_gap_eV": 0.13, "onset_of_direct_absorption_at_10_per_μm_eV": 10.42, "direct_absorption_at_589_nm_per_μm": 0, "efficiency_of_an_ideal_solar_cell_0.5_μm_thick_by_direct_absorption_percent": 0.0}, "structure": {"cell": {"a": 5.68, "b": 9.107, "c": 11.133, "beta": 111.25}, "sites": [["Ca", "4e", 0.2065, 0.1864, 0.0467], ["H", "4e", 0.2322, 0.5978, 0.6762], ["H", "4e", 0.3347, 0.6469, 0.5707], ["H", "4e", 0.3413, 0.6406, 0.9511], ["H", "4e", 0.4721, 0.13, 0.4072], ["Si", "4e", 0.1357, 0.5379, 0.2345], ["O", "4e", 0.2126, 0.5816, 0.5868], ["O", "4e", 0.4754, 0.6931, 0.018], ["F", "4e", 0.0073, 0.6563, 0.3121], ["F", "4e", 0.0274, 0.6408, 0.1001], ["F", "4e", 0.1433, 0.5549, 0.8156], ["F", "4e", 0.2458, 0.0647, 0.8701], ["F", "4e", 0.2629, 0.0835, 0.6604], ["F", "4e", 0.4082, 0.6379, 0.2843]], "relaxed_in": "r²SCAN", "starting_structure": "a calculated one from the Materials Project"}, "ground_state": {"method": "r²SCAN", "program": "dft", "energy_above_hull_meV_per_atom": 0, "magnetic_order": "none"}, "notes_on_the_results": {"notes": ["Every transition is moved up by 1.36 eV, which makes the least direct gap 8.98 eV, as in HSE06. The band gap in HSE06 is 8.95 eV, and without phonons nothing is absorbed between the two.", "The transition across r²SCAN's least direct gap, at Γ, is allowed: its Kane energy 2|p|²/m is 1.03 eV, as a mean over polarisations. That is summed over the 2 transitions within about 0.03 eV of the lowest.", "Some polarisation reaches 1 per μm at 9.02 eV, and at 9.65 eV all of them do, a spread of 0.62 eV. The first polarisation lies along b and the last nearly perpendicular to the ab plane, 90° apart.", "Up to 16 eV, the mean ε₂, smoothed by 0.1 eV, has peaks of 1.2 at 11.6 eV, 1.4 at 12.3 eV and 1.4 at 14.7 eV."]}, "run_times": {"this_property": ["HSE06 single point with band energies (56 atoms, 12 k-points, bands at 7 k-points): 40 s on 16 vCPUs (AMD EPYC).", "r²SCAN single point with independent-particle optics (56 atoms, 45 k-points, 321 bands, k·p interpolation between the k-points): 66 s on 16 vCPUs (AMD EPYC).", "r²SCAN single point with independent-particle optics (56 atoms, 45 k-points, 1 k-point for the optics, 130 empty bands): 27 s on 16 vCPUs (AMD EPYC).", "Together these used 35 vCPU-minutes."]}}